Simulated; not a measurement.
{"formula": "Li2Pd3B", "space_group": "P4_332", "property": "relaxed structure and ground state", "method": {"name": "vdW-DF2", "program": "VASP 6.6.1", "in_general": "The crystal is relaxed with density functional theory in VASP, a plane-wave PAW code, using vdW-DF2, a nonlocal van der Waals functional, with spin. DFT starts from a learned potential's guess (PET-MAD or PET-OMat) where that lies near the starting structure, and from the starting structure too where the guess goes far. A few collinear magnetic orders are tried wherever a moment survives, and the relaxation keeps the starting symmetry unless such an order lowers it. All this is at 0 K, for perfectly ordered crystals, without zero-point energy, spin–orbit coupling or a Hubbard U. VASP gives the energies, forces and stresses, and our own optimiser moves the atoms and the cell, with the stress corrected for the finite cutoff."}, "values": {"volume_Å3_per_atom": 14.23, "density_g_per_cm3": 6.69, "formation_energy_eV_per_atom": -0.459, "band_gap_eV": 0.0, "magnetic_order": "none"}, "structure": {"cell": {"a": 6.989}, "sites": [["Li", "8c", 0.448, 0.448, 0.448], ["Pd", "12d", 0.125, 0.6924, 0.5576], ["B", "4a", 0.125, 0.125, 0.125]], "relaxed_in": "vdW-DF2", "starting_structure": "a measured one from the Crystallography Open Database", "before_relaxation": {"space_group": "P4_332", "cell": {"a": 6.753}, "sites": [["Li", "8c", 0.4428, 0.4428, 0.4428], ["Pd", "12d", 0.125, 0.6958, 0.5542], ["B", "4a", 0.125, 0.125, 0.125]]}}, "measured": ["Measured at an unlisted temperature: a = 6.753 Å (Eibenstein and Jung, Journal of Solid State Chemistry, 1997; COD 1511224). The relaxed volume is 10.8% larger. In the measured cell, the relaxed fractional coordinates put every atom within 0.07 Å of its measured place."], "notes_on_the_results": {"notes": ["Relaxed Li₂Pd₃B: space group P4_332, 24 atoms in the primitive cell, 14.23 Å³ per atom, 6.69 g/cm³", "Neighbours: Li has 3 Li at 2.67 Å and 9 Pd (3 at 2.80, 3 at 2.93 and 3 at 2.94 Å). Pd has 2 B at 2.21 Å (150° apart), 6 Li (2 at 2.80, 2 at 2.93 and 2 at 2.94 Å) and 4 Pd at 2.86 Å. B has 6 Pd at 2.21 Å.", "Formation energy: −0.459 eV per atom, from bcc Li (space group Im-3m), fcc Pd (space group Fm-3m, ferromagnetic in vdW-DF2, unlike the real metal) and α-rhombohedral B (space group R-3m).", "Magnetism: no moments. No lower state came from starting with parallel spins.", "Band gap (vdW-DF2): none, so it is a metal. The density of states at the Fermi level, averaged over about 0.1 eV, is 0.36 per eV per atom."]}, "run_times": {"this_calculation": ["VASP, vdW-DF2 single point, 4 runs (24 atoms): from 56 s (3×3×3 k-mesh, spin-polarised, light settings) to 2.7 min (5×5×5 k-mesh, spin-polarised, light settings) on 32 vCPUs, summing to 6.1 min.", "The learned potential PET-OMat, finite-difference Hessian to precondition DFT's relaxation (24 atoms): 8 s on 4 vCPUs (AMD EPYC).", "VASP, vdW-DF2 relaxation (24 atoms, 54 k-points, 4 steps): 3.5 min on 32 vCPUs (AMD EPYC).", "VASP, vdW-DF2 single point with band energies (24 atoms, 128 k-points, bands at 36 k-points): 5.0 min on 32 vCPUs (AMD EPYC).", "Together these used 7.8 vCPU-hours."]}}